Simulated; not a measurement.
{"formula": "Ca2ScPd4Ga3", "space_group": "P-4m2", "property": "Bader charges", "method": {"name": "r²SCAN, with Bader's analysis of the density", "program": "our DFT code", "known_error": "In our tests on over 100 crystals, our DFT code's and VASP's mean charges of an element differed by 0.01 e in the median, and by about 0.3 e at most, in perchlorates, where our DFT code's match a calculation with all the electrons."}, "notes": ["Sites are numbered by element in the order of the structure's list, and are given only where an element's atoms differ by 0.05 e or more.", "A Bader charge is not an oxidation state: in a salt it's usually smaller, and in an alloy it also counts how the atoms share the space.", "Our own script averages the atoms' charges, and gives any maximum of the density on a bond between two like atoms of a non-metal or metalloid to those atoms.", "Electrons between the atoms, as in an electride, count as an atom's unless the density has a maximum there."], "structure": {"cell": {"a": 4.152, "c": 11.237}, "sites": [["Ca", "2g", 0, 0.5, 0.2619], ["Sc", "1a", 0, 0, 0], ["Pd", "1c", 0.5, 0.5, 0.5], ["Pd", "1d", 0, 0, 0.5], ["Pd", "2g", 0, 0.5, 0.8507], ["Ga", "1b", 0.5, 0.5, 0], ["Ga", "2g", 0, 0.5, 0.6275]], "relaxed_in": "r²SCAN", "starting_structure": "a calculated one from the Alexandria database"}, "values": {"mean_charges_e": {"Ca": 1.42, "Sc": 1.52, "Pd": -1.08, "Ga": -0.02}, "charges_of_unlike_sites_e": {"Pd1": -0.69, "Pd2": -0.7, "Pd3": -1.46, "Ga1": -0.28, "Ga2": 0.11}, "mean_basin_volumes_Å3": {"Ca": 14.2, "Sc": 11.8, "Pd": 24.6, "Ga": 18.4}}, "ground_state": {"method": "r²SCAN", "program": "our DFT code", "energy_above_hull_meV_per_atom": 41, "magnetic_order": "none"}, "run_times": {"this_property": ["Our DFT code, r²SCAN single point with Bader charges (10 atoms, 432 k-points): 39 s on 4 vCPUs (AMD EPYC)."]}}